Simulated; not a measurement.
{"formula": "C13H12N2O2", "space_group": "Cc", "property": "effective masses", "method": {"name": "r²SCAN+rVV10 without spin–orbit coupling or phonons, as the bare bands' conductivity masses, averaged over each edge's carriers at 300 K", "program": "The DFT code and BoltzTraP2 26.3.1"}, "notes": ["A carrier's mass is the harmonic mean over directions.", "The distance to the next band is the least at one k-point, among the states within 0.1 eV of the edge.", "A density-of-states mass gives the effective density of states at 300 K, and can lie under the conductivity mass where a band isn't parabolic.", "Values are capped at 50 mₑ. A heavier mass is only rough, and the interpolation's noise can make it far too light.", "Coordinates of k are in the reciprocal axes of the conventional cell.", "The remaining notes are on the crystal's structure and ground state.", "In a crystal of molecules, the gap in r²SCAN+rVV10 was typically 35 to 45% narrower than by G₀W₀ in our tests."], "structure": {"cell": {"a": 11.477, "b": 8.603, "c": 11.386, "beta": 102.93}, "sites": [["C", "4a", 0, 0.0105, 0], ["C", "4a", 0.0127, 0.2919, 0.4187], ["C", "4a", 0.0843, 0.0958, 0.5563], ["C", "4a", 0.1296, 0.4708, 0.9498], ["C", "4a", 0.2192, 0.1071, 0.3121], ["C", "4a", 0.228, 0.2153, 0.2238], ["C", "4a", 0.317, 0.018, 0.3667], ["C", "4a", 0.3358, 0.2314, 0.1882], ["C", "4a", 0.3547, 0.2788, 0.7275], ["C", "4a", 0.4207, 0.4614, 0.8956], ["C", "4a", 0.4243, 0.0333, 0.33], ["C", "4a", 0.4271, 0.3124, 0.8508], ["C", "4a", 0.4336, 0.1401, 0.2404], ["H", "4a", 0.0168, 0.3505, 0.711], ["H", "4a", 0.1206, 0.4393, 0.0405], ["H", "4a", 0.1518, 0.0644, 0.6357], ["H", "4a", 0.1384, 0.3659, 0.8992], ["H", "4a", 0.1354, 0.0909, 0.3385], ["H", "4a", 0.1508, 0.2856, 0.1843], ["H", "4a", 0.2095, 0.4585, 0.4567], ["H", "4a", 0.1971, 0.3188, 0.6248], ["H", "4a", 0.3105, 0.0618, 0.9387], ["H", "4a", 0.3443, 0.3153, 0.1192], ["H", "4a", 0.3559, 0.4585, 0.3445], ["H", "4a", 0.4964, 0.3731, 0.535], ["O", "4a", 0.2478, 0.3461, 0.7079], ["O", "4a", 0.3913, 0.2046, 0.6522], ["N", "4a", 0.0251, 0.4431, 0.3857], ["N", "4a", 0.0893, 0.2425, 0.519]], "relaxed_in": "r²SCAN+rVV10", "starting_structure": "a measured one from the Crystallography Open Database"}, "values": {"electron_mass_mₑ": 18, "electron_masses_by_direction_mₑ": {"along b": 7.2, "at 3° from the normal to the bc plane": "over 50", "at 3° from c": "over 50"}, "electron_density_of_states_mass_mₑ": 15, "effective_density_of_conduction_states_at_300_K_per_cm3": 1.5e+21, "conduction_bottom_at": "zone-boundary point k = (0.5, 0.5, −0.5)", "distance_to_the_next_conduction_band_eV": 0.0, "hole_mass_mₑ": 11, "hole_masses_by_direction_mₑ": {"along b": 7.0, "at 12° from the normal to the bc plane": 9.6, "at 12° from c": 29}, "hole_density_of_states_mass_mₑ": 12, "effective_density_of_valence_states_at_300_K_per_cm3": 1e+21, "valence_top_at": "near k = (0, 0.31, 0)", "distance_to_the_next_valence_band_eV": 0.0}, "ground_state": {"method": "r²SCAN+rVV10", "program": "dft", "energy_above_hull_meV_per_atom": 201, "magnetic_order": "none"}, "notes_on_the_results": {"notes": ["Electrons, whose edge lies at the zone-boundary point k = (0.5, 0.5, −0.5): 7.22 mₑ along b, 53 at 3° from the normal to the bc plane and 110 at 3° from c, with a harmonic mean of 18.1. Their density-of-states mass, with all bands and valleys, is 15.2 mₑ. At the edge's own wavevector, the next band lies 0.04 eV higher. Among the states within 0.1 eV of the edge, that vertical distance falls to zero.", "The valence band comes within 0.02 eV of its top at the zone-boundary point k = (0.5, 0.5, −0.5) too."], "on_the_method": {"known_error": "We have no test on crystals of molecules or on bands as narrow as its electrons' and holes', whose masses depend strongly on the functional, and whose real carriers often hop as small polarons."}}, "run_times": {"this_property": ["r²SCAN+rVV10 single point with band energies, 6 runs (58 atoms, 18 k-points): from 10 s (bands at 1 k-point) to 2.6 min (bands at 320 k-points) on 16 vCPUs (Intel Xeon), summing to 6.4 min.", "BoltzTraP2, band interpolation and Boltzmann transport (58 atoms, 6 bands, 186 irreducible k-points): 2 s on 4 vCPUs (AMD EPYC).", "Together these used 1.7 vCPU-hours."]}}